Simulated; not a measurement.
{"series": "H that leaves one passivated site, to end in a nearby bond (at H98, a dangling bond on Ge, backed by two Ge and one O) in a stack of SiO₂ on Ge(001), by the charge", "what_changes": "the charge", "about": "These values are gathered from the members' own records, and the series may have further members that aren't given here. A pair of members is compared in the methods that have both. The methods disagree on it if two put it in opposite orders, each by more than any stated margin, and it's otherwise too close to tell if one is within that margin. Signs are counted likewise. A percentage is null where the mean size is within the margin. Agreement between methods doesn't show that they're right.", "quantities": [{"quantity": "the barrier from the start, in eV", "methods_and_checks": [{"for": ["no added charge"], "about": "Plane-wave PAW DFT, with waves that fade out about a cutoff of 510 eV and end at 561, the one k-point (¼, ¼, ¼) and 0.01 eV of Gaussian smearing. A learned potential proposed each route, and r²SCAN and HSE06 each relaxed its ends and its elastic band, unless a member's note says otherwise. The other hybrids are single points on HSE06's path, and the other functionals on r²SCAN's. Each member has its own lowest route, so the partner atoms can differ, as well as what the series changes. A route has a start and an end. Each is this route's own local minimum, with the reactants or the products side by side, and their lowest form can lie well under it. Against 10 measured activation energies of H₂'s reaction with dangling bonds and of the H's loss, with zero-point terms, HSE06 was 0.35 eV off on average (16% of their size). That missed our marks, but beat predicting no change between like cases. The others' mean misses were: HISS 0.36 eV (17%), r²SCAN 0.39 eV (18%). At the Si and Ge of a channel, its barriers counted from H₂ in the gas were on average 0.33 eV too low (21%), and its energies to free an H atom 0.48 eV too high (18%). Some of the measured barriers count from H₂ dissolved in the oxide, which could move that first error by 0.1 eV (6%) either way. Those are all in Si, SiGe, SiC or SiO₂, and no other material's, passivant's or step's energy was checked."}, {"for": ["+1"], "about": "Plane-wave PAW DFT, with waves that fade out about a cutoff of 510 eV and end at 561, the one k-point (¼, ¼, ¼) and 0.01 eV of Gaussian smearing. A learned potential proposed each route, and r²SCAN and HSE06 each relaxed its ends and its elastic band, unless a member's note says otherwise. The other hybrids are single points on HSE06's path, and the other functionals on r²SCAN's. Each member has its own lowest route, so the partner atoms can differ, as well as what the series changes. A route has a start and an end. Each is this route's own local minimum, with the reactants or the products side by side, and their lowest form can lie well under it. Against 10 measured activation energies of H₂'s reaction with dangling bonds and of the H's loss, with zero-point terms, HSE06 was 0.35 eV off on average (16% of their size). That missed our marks, but beat predicting no change between like cases. The others' mean misses were: HISS 0.36 eV (17%), r²SCAN 0.39 eV (18%). At the Si and Ge of a channel, its barriers counted from H₂ in the gas were on average 0.33 eV too low (21%), and its energies to free an H atom 0.48 eV too high (18%). Some of the measured barriers count from H₂ dissolved in the oxide, which could move that first error by 0.1 eV (6%) either way. Those are all in Si, SiGe, SiC or SiO₂, and no other material's, passivant's or step's energy was checked. "}], "members": [{"member": "no added charge", "note": "It breaks Ge86–Ge89 and Ge94–H202. It forms Ge86–H202 and Ge89–H202.", "HSE06": 1.94, "HISS": 2.21, "r²SCAN": 1.84, "RPBE": 1.58}, {"member": "+1", "note": "It breaks Ge86–Ge89 and Ge94–H202. It forms Ge86–H202 and Ge89–H202. The hybrids' values are single points on r²SCAN's path. In HSE06, HISS and r²SCAN throughout the step a carrier stays in the stack's own bands, or on atoms further from the site, so the reacting atoms have another charge than the cell's, and the energies have no correction.", "HSE06": 1.88, "HISS": 2.14, "r²SCAN": 1.79}], "agreement": {"margin": 0.05, "all methods": {"on_each_member's_sign": {"agree": 2, "disagree": 0}, "on_each_pair's_order": {"agree": 0, "disagree": 0, "too_close_to_tell": 1}}, "HISS against HSE06": {"on_each_member's_sign": {"agree": 2, "disagree": 0}, "on_each_pair's_order": {"agree": 1, "disagree": 0}, "mean_difference": 0.265, "mean_absolute_difference_as_percent_of_the_mean_size": 13.9, "mean_absolute_difference_in_changes_between_members_as_percent_of_their_mean_size": 16.7}, "r²SCAN against HSE06": {"on_each_member's_sign": {"agree": 2, "disagree": 0}, "on_each_pair's_order": {"agree": 0, "disagree": 0, "too_close_to_tell": 1}, "mean_difference": -0.095, "mean_absolute_difference_as_percent_of_the_mean_size": 5.0, "mean_absolute_difference_in_changes_between_members_as_percent_of_their_mean_size": 16.7}}}, {"quantity": "the reverse barrier, in eV", "methods_and_checks": [{"for": ["no added charge"], "about": "Plane-wave PAW DFT, with waves that fade out about a cutoff of 510 eV and end at 561, the one k-point (¼, ¼, ¼) and 0.01 eV of Gaussian smearing. A learned potential proposed each route, and r²SCAN and HSE06 each relaxed its ends and its elastic band, unless a member's note says otherwise. The other hybrids are single points on HSE06's path, and the other functionals on r²SCAN's. Each member has its own lowest route, so the partner atoms can differ, as well as what the series changes. A route has a start and an end. Each is this route's own local minimum, with the reactants or the products side by side, and their lowest form can lie well under it. Against 10 measured activation energies of H₂'s reaction with dangling bonds and of the H's loss, with zero-point terms, HSE06 was 0.35 eV off on average (16% of their size). That missed our marks, but beat predicting no change between like cases. The others' mean misses were: HISS 0.36 eV (17%), r²SCAN 0.39 eV (18%). At the Si and Ge of a channel, its barriers counted from H₂ in the gas were on average 0.33 eV too low (21%), and its energies to free an H atom 0.48 eV too high (18%). Some of the measured barriers count from H₂ dissolved in the oxide, which could move that first error by 0.1 eV (6%) either way. Those are all in Si, SiGe, SiC or SiO₂, and no other material's, passivant's or step's energy was checked."}, {"for": ["+1"], "about": "Plane-wave PAW DFT, with waves that fade out about a cutoff of 510 eV and end at 561, the one k-point (¼, ¼, ¼) and 0.01 eV of Gaussian smearing. A learned potential proposed each route, and r²SCAN and HSE06 each relaxed its ends and its elastic band, unless a member's note says otherwise. The other hybrids are single points on HSE06's path, and the other functionals on r²SCAN's. Each member has its own lowest route, so the partner atoms can differ, as well as what the series changes. A route has a start and an end. Each is this route's own local minimum, with the reactants or the products side by side, and their lowest form can lie well under it. Against 10 measured activation energies of H₂'s reaction with dangling bonds and of the H's loss, with zero-point terms, HSE06 was 0.35 eV off on average (16% of their size). That missed our marks, but beat predicting no change between like cases. The others' mean misses were: HISS 0.36 eV (17%), r²SCAN 0.39 eV (18%). At the Si and Ge of a channel, its barriers counted from H₂ in the gas were on average 0.33 eV too low (21%), and its energies to free an H atom 0.48 eV too high (18%). Some of the measured barriers count from H₂ dissolved in the oxide, which could move that first error by 0.1 eV (6%) either way. Those are all in Si, SiGe, SiC or SiO₂, and no other material's, passivant's or step's energy was checked. "}], "members": [{"member": "no added charge", "note": "It breaks Ge86–Ge89 and Ge94–H202. It forms Ge86–H202 and Ge89–H202.", "HSE06": 0.63, "HISS": 0.68, "r²SCAN": 0.6, "RPBE": 0.61}, {"member": "+1", "note": "It breaks Ge86–Ge89 and Ge94–H202. It forms Ge86–H202 and Ge89–H202. The hybrids' values are single points on r²SCAN's path. In HSE06, HISS and r²SCAN throughout the step a carrier stays in the stack's own bands, or on atoms further from the site, so the reacting atoms have another charge than the cell's, and the energies have no correction.", "HSE06": 0.58, "HISS": 0.61, "r²SCAN": 0.56}], "agreement": {"margin": 0.05, "all methods": {"on_each_member's_sign": {"agree": 2, "disagree": 0}, "on_each_pair's_order": {"agree": 0, "disagree": 0, "too_close_to_tell": 1}}, "HISS against HSE06": {"on_each_member's_sign": {"agree": 2, "disagree": 0}, "on_each_pair's_order": {"agree": 0, "disagree": 0, "too_close_to_tell": 1}, "mean_difference": 0.04, "mean_absolute_difference_as_percent_of_the_mean_size": 6.6, "mean_absolute_difference_in_changes_between_members_as_percent_of_their_mean_size": 40.0}, "r²SCAN against HSE06": {"on_each_member's_sign": {"agree": 2, "disagree": 0}, "on_each_pair's_order": {"agree": 0, "disagree": 0, "too_close_to_tell": 1}, "mean_difference": -0.025, "mean_absolute_difference_as_percent_of_the_mean_size": 4.1, "mean_absolute_difference_in_changes_between_members_as_percent_of_their_mean_size": 20.0}}}, {"quantity": "the reaction energy, in eV", "methods_and_checks": [{"for": ["no added charge"], "about": "Plane-wave PAW DFT, with waves that fade out about a cutoff of 510 eV and end at 561, the one k-point (¼, ¼, ¼) and 0.01 eV of Gaussian smearing. A learned potential proposed each route, and r²SCAN and HSE06 each relaxed its ends and its elastic band, unless a member's note says otherwise. The other hybrids are single points on HSE06's path, and the other functionals on r²SCAN's. Each member has its own lowest route, so the partner atoms can differ, as well as what the series changes. A route has a start and an end. Each is this route's own local minimum, with the reactants or the products side by side, and their lowest form can lie well under it. Against 10 measured activation energies of H₂'s reaction with dangling bonds and of the H's loss, with zero-point terms, HSE06 was 0.35 eV off on average (16% of their size). That missed our marks, but beat predicting no change between like cases. The others' mean misses were: HISS 0.36 eV (17%), r²SCAN 0.39 eV (18%). At the Si and Ge of a channel, its barriers counted from H₂ in the gas were on average 0.33 eV too low (21%), and its energies to free an H atom 0.48 eV too high (18%). Some of the measured barriers count from H₂ dissolved in the oxide, which could move that first error by 0.1 eV (6%) either way. Those are all in Si, SiGe, SiC or SiO₂, and no other material's, passivant's or step's energy was checked."}, {"for": ["+1"], "about": "Plane-wave PAW DFT, with waves that fade out about a cutoff of 510 eV and end at 561, the one k-point (¼, ¼, ¼) and 0.01 eV of Gaussian smearing. A learned potential proposed each route, and r²SCAN and HSE06 each relaxed its ends and its elastic band, unless a member's note says otherwise. The other hybrids are single points on HSE06's path, and the other functionals on r²SCAN's. Each member has its own lowest route, so the partner atoms can differ, as well as what the series changes. A route has a start and an end. Each is this route's own local minimum, with the reactants or the products side by side, and their lowest form can lie well under it. Against 10 measured activation energies of H₂'s reaction with dangling bonds and of the H's loss, with zero-point terms, HSE06 was 0.35 eV off on average (16% of their size). That missed our marks, but beat predicting no change between like cases. The others' mean misses were: HISS 0.36 eV (17%), r²SCAN 0.39 eV (18%). At the Si and Ge of a channel, its barriers counted from H₂ in the gas were on average 0.33 eV too low (21%), and its energies to free an H atom 0.48 eV too high (18%). Some of the measured barriers count from H₂ dissolved in the oxide, which could move that first error by 0.1 eV (6%) either way. Those are all in Si, SiGe, SiC or SiO₂, and no other material's, passivant's or step's energy was checked. "}], "members": [{"member": "no added charge", "note": "It breaks Ge86–Ge89 and Ge94–H202. It forms Ge86–H202 and Ge89–H202.", "HSE06": 1.31, "HISS": 1.53, "r²SCAN": 1.24, "RPBE": 0.97}, {"member": "+1", "note": "It breaks Ge86–Ge89 and Ge94–H202. It forms Ge86–H202 and Ge89–H202. The hybrids' values are single points on r²SCAN's path. In HSE06, HISS and r²SCAN throughout the step a carrier stays in the stack's own bands, or on atoms further from the site, so the reacting atoms have another charge than the cell's, and the energies have no correction.", "HSE06": 1.3, "HISS": 1.53, "r²SCAN": 1.23}], "agreement": {"margin": 0.05, "all methods": {"on_each_member's_sign": {"agree": 2, "disagree": 0}, "on_each_pair's_order": {"agree": 0, "disagree": 0, "too_close_to_tell": 1}}, "HISS against HSE06": {"on_each_member's_sign": {"agree": 2, "disagree": 0}, "on_each_pair's_order": {"agree": 0, "disagree": 0, "too_close_to_tell": 1}, "mean_difference": 0.225, "mean_absolute_difference_as_percent_of_the_mean_size": 17.2, "mean_absolute_difference_in_changes_between_members_as_percent_of_their_mean_size": null}, "r²SCAN against HSE06": {"on_each_member's_sign": {"agree": 2, "disagree": 0}, "on_each_pair's_order": {"agree": 0, "disagree": 0, "too_close_to_tell": 1}, "mean_difference": -0.07, "mean_absolute_difference_as_percent_of_the_mean_size": 5.4, "mean_absolute_difference_in_changes_between_members_as_percent_of_their_mean_size": null}}}]}